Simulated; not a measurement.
{"material": "amorphous SiO₂/largely crystalline HfO₂ with an oxide layer of 50% Al and 50% Ca, at 3.6×10¹⁴ cations/cm²", "family": "thinner and thicker dipole layers between amorphous silica and largely crystalline hafnia", "design": {"dopant": "Al", "codopant": "Ca", "share": 50, "cations": 4}, "added_cations_1e14_per_cm2": {"Al": 1.81, "Ca": 1.81}, "method": "Learned potentials made this structure. NEP89 quenched the two films, and PET-MAD relaxed them, and then, with every mass set to 25 u, melted the middle of the stack at 5000 K, held it at 3200 K for 4.5 ps, cooled it to 1400 K in 9 ps and then to 100 K, and relaxed it. r²SCAN at 500 eV (PAW, Γ point, dipole correction) then relaxed it for up to 12 steps, towards 0.12 eV/Å. Atoms tagged 0 stayed where the potentials put them, and those tagged 2 moved as one body. The undoped stacks' and crystalline oxides' values were calculated beforehand in the DFT code, with the same PAW files. A threshold shift is the vacuum step of a blank, which is the same stack with a layer of HfO₂, less this stack's. The blank's layer has as many cations as this one. What HSE06 adds to the blank is taken from a blank with eight. No cell was tested for whether bonds still join the silica to the hafnia.", "check_against_measurements": "At this dose the method failed its check. With La, Al and Y, mean shifts from the blank were 0.165 V off, where predicting no shift gives 0.166, though the three came out in the measured order. From the stack with no layer, which wasn't the check's zero, they were 0.05 V off. The measured values were interpolated or scaled from other doses, and the other elements and quantities are unchecked at this one. Measured with Al alone, in other stacks: +40 mV for each 10¹⁴/cm² (Suarez-Segovia et al., IEEE Electron Device Letters), and +0.12 V for 0.56 nm of its oxide (Zheng et al., IEEE Transactions on Electron Devices, 2022). No measured shift was compared for Ca.", "limits": "There is no silicon channel, gate metal or fixed charge, and the layer was put at the interface by hand. The potentials have no explicit long-range electrostatics. PET-MAD's energies favour large dipoles more than r²SCAN's do, so it probably exaggerates differences between layers. The slab's free faces can set its gap. The melt's height is fixed by an assumed volume for each oxide, which the added thickness mostly repeats.", "note": "This is one small glass. Its step scatters from glass to glass by 0.6 to 1.2 V, depending on the layer, so only the mean of many is a prediction. A state's shares are as the DFT code divides it among the atoms, and another division would give other shares.", "zero_of_the_shifts": "The blank only adds HfO₂ to HfO₂, which should shift nothing, yet its vacuum step lies 0.21 ± 0.05 V from that of the stack with no layer, for an unknown cause. So the zero of these shifts is unsure by about that much, and those from the blank were mostly more negative than the measured ones.", "threshold_shift_of_all_cells_V": {"mean": -0.305, "standard_error": 0.076, "cells": 128, "mean_from_the_stack_with_no_layer": -0.091}, "r2SCAN": {"vacuum_step_hafnia_less_silica_eV": -1.36, "slab_gap_eV": 4.251, "highest_filled_state_shares": {"Si": 0.0, "O": 0.95, "Hf": 0.02, "Ca": 0.01, "Al": 0.02}, "lowest_empty_state_shares": {"Si": 0.0, "O": 0.4, "Hf": 0.6, "Ca": 0.0, "Al": 0.0}, "threshold_shift_V": 0.208, "largest_force_left_eV_per_angstrom": 1.545, "dopants": {"Al": {"effective_coordination_number": 3.96, "oxygen_bond_angstrom": 1.761, "share_of_its_oxygens_on_Si": 0.29, "share_of_its_oxygens_on_Hf": 0.57}, "Ca": {"effective_coordination_number": 5.02, "oxygen_bond_angstrom": 2.325, "share_of_its_oxygens_on_Si": 0.27, "share_of_its_oxygens_on_Hf": 0.82}}, "Si_O_Si_bridges": 44, "oxygens_on_one_Si": 8, "O_O_bonds": 0}, "structure_from_the_learned_potentials": {"cell_angstrom": [10.5, 10.5, 28.0], "elements": "Si O O O O Si O Si O O O O O O O O Si O O O O Si Si O Si Si Si Si O O O O O O O O O Si O O O Si Si O O O Si O Si Si Si Si O O Si O O O O O O O Si Si O O Si Si O Si O O Hf O O O Hf O O Hf O Hf Hf Hf O O O Hf Hf Hf O O O O O O O O O O O Hf O Hf Hf O O O Hf Hf O Hf O Hf O O O O O Hf Hf O O O O O Hf O O O O Hf Hf O Hf O O O O O O O Hf Hf O Ca Al O O Al O Ca O", "tags": "111110011001101000000000011101110111111111001001100110110110101100000001212111111121211212121212122122221121111111212222212221112212211122221222111111111", "positions_angstrom": [[2.64, 9.811, 11.123], [5.552, 4.747, 11.64], [10.068, 0.231, 12.113], [2.597, 8.185, 11.412], [4.032, 10.409, 10.579], [8.188, 0.898, 7.01], [1.486, 5.811, 5.361], [2.52, 1.908, 12.798], [0.633, 6.603, 12.226], [5.612, 6.841, 7.357], [10.018, 4.666, 8.62], [3.612, 3.012, 12.262], [8.225, 4.899, 11.729], [2.063, 1.444, 7.981], [8.793, 9.178, 10.515], [3.98, 1.221, 6.032], [5.26, 0.381, 6.603], [0.76, 6.857, 7.676], [5.217, 0.581, 8.204], [10.128, 4.132, 6.114], [8.543, 2.496, 7.336], [6.962, 6.324, 8.156], [1.515, 7.2, 6.27], [6.756, 0.891, 6.198], [4.861, 9.972, 9.312], [2.011, 6.576, 11.381], [10.288, 1.697, 11.462], [8.556, 3.817, 12.887], [9.312, 0.175, 6.036], [1.125, 2.355, 12.092], [1.275, 8.265, 14.174], [3.125, 5.651, 12.138], [3.102, 7.544, 6.484], [9.297, 8.362, 12.993], [2.62, 1.96, 14.403], [2.56, 0.244, 12.472], [6.261, 9.428, 9.897], [10.024, 5.08, 15.245], [1.547, 10.175, 10.044], [10.465, 1.602, 9.806], [6.685, 5.575, 9.558], [6.254, 4.588, 14.806], [1.259, 4.335, 6.074], [4.125, 8.691, 8.619], [1.647, 5.919, 9.92], [7.865, 5.227, 7.29], [2.407, 1.551, 6.351], [7.469, 10.084, 12.698], [0.102, 7.482, 13.518], [0.943, 5.465, 8.497], [9.067, 4.085, 7.369], [7.731, 9.157, 9.311], [5.052, 0.477, 13.938], [0.387, 9.993, 7.9], [8.884, 9.635, 12.059], [6.915, 6.123, 15.035], [1.448, 0.438, 5.655], [9.006, 2.533, 11.995], [4.768, 4.606, 14.114], [7.754, 7.709, 8.589], [9.727, 4.033, 14.026], [8.077, 10.421, 8.355], [6.851, 5.618, 11.176], [4.241, 4.506, 12.54], [0.643, 8.482, 5.717], [5.111, 9.277, 6.278], [0.287, 9.986, 6.277], [4.492, 8.036, 7.162], [2.027, 2.975, 5.617], [0.948, 0.635, 8.901], [1.867, 4.512, 7.577], [9.03, 4.872, 16.587], [8.39, 9.691, 21.101], [7.201, 3.741, 13.788], [4.509, 9.684, 22.587], [9.774, 6.514, 14.556], [10.381, 0.969, 18.486], [6.375, 8.167, 17.496], [5.134, 7.765, 13.705], [2.131, 6.162, 17.227], [5.866, 5.944, 18.407], [4.729, 7.722, 18.514], [0.555, 0.929, 22.198], [2.183, 9.475, 17.243], [7.274, 0.942, 20.817], [8.558, 6.16, 18.923], [8.81, 7.841, 16.923], [5.806, 0.937, 22.211], [6.943, 7.769, 13.688], [3.147, 6.175, 21.106], [3.69, 9.695, 18.772], [1.7, 9.677, 22.625], [5.906, 2.778, 18.607], [4.509, 6.178, 22.588], [3.368, 6.15, 19.02], [1.701, 6.174, 22.625], [0.974, 7.896, 16.982], [6.954, 6.19, 22.639], [1.704, 2.676, 22.624], [0.755, 9.6, 18.876], [4.559, 4.434, 20.623], [0.557, 7.927, 22.202], [4.555, 0.932, 20.626], [0.556, 4.427, 22.201], [9.894, 4.405, 18.534], [0.62, 2.912, 18.332], [4.512, 2.686, 22.58], [7.247, 9.307, 15.102], [7.306, 2.25, 17.158], [10.09, 7.925, 18.526], [0.662, 6.019, 18.628], [4.618, 1.161, 18.473], [3.413, 4.633, 16.935], [7.433, 6.341, 17.166], [9.802, 0.941, 20.614], [3.362, 2.699, 19.028], [9.806, 7.936, 20.618], [4.559, 7.926, 20.629], [9.759, 9.69, 22.572], [5.806, 4.437, 22.213], [8.392, 6.19, 21.106], [4.206, 1.809, 16.651], [7.277, 7.938, 20.821], [6.955, 2.688, 22.633], [6.952, 9.688, 22.63], [8.668, 9.52, 18.95], [4.616, 4.325, 18.457], [8.973, 0.875, 17.092], [2.028, 0.927, 20.81], [9.76, 6.185, 22.58], [6.403, 0.46, 17.783], [8.39, 2.691, 21.102], [3.145, 9.678, 21.108], [1.33, 0.772, 17.104], [7.768, 9.65, 17.033], [3.501, 7.664, 16.979], [9.804, 4.439, 20.617], [2.033, 7.926, 20.816], [7.277, 4.444, 20.822], [2.029, 4.426, 20.811], [8.558, 2.832, 18.845], [9.762, 2.687, 22.574], [5.808, 7.934, 22.215], [3.145, 2.678, 21.103], [6.379, 4.096, 16.375], [2.079, 2.834, 16.514], [3.948, 0.989, 15.138], [6.955, 7.081, 11.796], [7.212, 1.514, 15.348], [6.74, 0.3, 14.187], [3.259, 10.006, 15.714], [3.344, 8.842, 13.879], [0.988, 4.932, 15.918]]}, "structure_after_r2SCAN": {"cell_angstrom": [10.5, 10.5, 28.0], "elements": "Si O O O O Si O Si O O O O O O O O Si O O O O Si Si O Si Si Si Si O O O O O O O O O Si O O O Si Si O O O Si O Si Si Si Si O O Si O O O O O O O Si Si O O Si Si O Si O O Hf O O O Hf O O Hf O Hf Hf Hf O O O Hf Hf Hf O O O O O O O O O O O Hf O Hf Hf O O O Hf Hf O Hf O Hf O O O O O Hf Hf O O O O O Hf O O O O Hf Hf O Hf O O O O O O O Hf Hf O Ca Al O O Al O Ca O", "tags": "111110011001101000000000011101110111111111001001100110110110101100000001212111111121211212121212122122221121111111212222212221112212211122221222111111111", "positions_angstrom": [[2.619, 9.737, 11.102], [5.237, 4.707, 11.496], [9.963, 0.177, 12.119], [2.601, 8.118, 11.422], [4.021, 10.356, 10.604], [8.188, 0.898, 7.01], [1.486, 5.811, 5.361], [2.34, 1.778, 12.736], [0.602, 6.812, 12.337], [5.612, 6.841, 7.357], [10.018, 4.666, 8.62], [3.396, 2.836, 12.061], [7.893, 4.815, 11.649], [2.063, 1.444, 7.981], [8.751, 9.104, 10.54], [3.98, 1.221, 6.032], [5.26, 0.381, 6.603], [0.76, 6.857, 7.676], [5.217, 0.581, 8.204], [10.128, 4.132, 6.114], [8.543, 2.496, 7.336], [6.962, 6.324, 8.156], [1.515, 7.2, 6.27], [6.756, 0.891, 6.198], [4.861, 9.972, 9.312], [1.912, 6.57, 11.422], [10.158, 1.619, 11.416], [8.2, 3.571, 12.631], [9.312, 0.175, 6.036], [0.896, 2.307, 12.201], [0.863, 8.427, 14.494], [2.852, 5.504, 12.219], [3.102, 7.544, 6.484], [9.073, 8.368, 13.064], [2.567, 1.794, 14.328], [2.341, 0.144, 12.415], [6.259, 9.431, 9.889], [9.612, 4.815, 15.018], [1.568, 10.118, 9.985], [10.463, 1.568, 9.792], [6.535, 5.526, 9.47], [5.979, 4.099, 14.586], [1.259, 4.335, 6.074], [4.125, 8.691, 8.619], [1.548, 5.925, 9.957], [7.865, 5.227, 7.29], [2.407, 1.551, 6.351], [7.353, 10.251, 12.552], [-0.149, 7.494, 13.633], [0.943, 5.465, 8.497], [9.067, 4.085, 7.369], [7.727, 9.155, 9.308], [4.622, -0.065, 13.81], [0.387, 9.993, 7.9], [8.737, 9.628, 12.07], [6.662, 5.619, 14.74], [1.448, 0.438, 5.655], [8.774, 2.425, 11.647], [4.486, 4.231, 13.982], [7.754, 7.709, 8.589], [9.318, 3.843, 13.76], [8.077, 10.421, 8.355], [6.561, 5.546, 11.08], [3.975, 4.326, 12.424], [0.643, 8.482, 5.717], [5.111, 9.277, 6.278], [0.287, 9.986, 6.277], [4.492, 8.036, 7.162], [2.027, 2.975, 5.617], [0.948, 0.635, 8.901], [1.867, 4.512, 7.577], [8.618, 4.528, 16.307], [7.72, 9.088, 20.768], [6.846, 3.277, 13.482], [3.84, 9.081, 22.254], [9.542, 6.312, 14.414], [9.624, 0.424, 18.087], [5.69, 7.529, 17.099], [4.797, 7.377, 13.697], [1.582, 5.621, 16.971], [5.184, 5.357, 18.154], [4.038, 7.172, 18.181], [-0.114, 0.326, 21.865], [1.391, 8.988, 16.751], [6.605, 0.339, 20.485], [7.926, 5.565, 18.632], [8.164, 7.281, 16.648], [5.137, 0.334, 21.879], [6.608, 7.336, 13.684], [2.478, 5.572, 20.774], [2.946, 9.056, 18.532], [1.031, 9.074, 22.293], [5.298, 2.11, 18.635], [3.84, 5.576, 22.256], [2.72, 5.647, 18.697], [1.032, 5.571, 22.293], [0.336, 7.255, 16.732], [6.285, 5.588, 22.307], [1.035, 2.073, 22.292], [0.094, 9.083, 18.403], [3.89, 3.831, 20.291], [-0.112, 7.324, 21.87], [3.886, 0.329, 20.293], [-0.113, 3.824, 21.869], [9.299, 3.841, 18.22], [-0.03, 2.307, 17.993], [3.843, 2.083, 22.248], [6.851, 9.006, 14.816], [6.494, 1.674, 17.016], [9.472, 7.322, 18.219], [0.051, 5.414, 18.357], [3.87, 0.457, 18.132], [2.836, 4.082, 16.658], [6.786, 5.725, 16.956], [9.133, 0.338, 20.281], [2.657, 2.04, 18.639], [9.137, 7.333, 20.286], [3.89, 7.324, 20.296], [9.09, 9.088, 22.239], [5.137, 3.834, 21.881], [7.723, 5.587, 20.774], [4.238, 1.808, 16.543], [6.608, 7.336, 20.488], [6.286, 2.085, 22.301], [6.283, 9.085, 22.298], [8.043, 8.956, 18.657], [4.056, 3.619, 18.138], [8.151, 0.323, 16.761], [1.359, 0.324, 20.477], [9.091, 5.582, 22.247], [5.68, -0.21, 17.555], [7.721, 2.088, 20.77], [2.476, 9.075, 20.776], [0.455, 0.225, 16.562], [7.079, 9.033, 16.858], [2.865, 7.2, 16.556], [9.135, 3.836, 20.285], [1.364, 7.323, 20.484], [6.608, 3.841, 20.49], [1.36, 3.824, 20.479], [7.935, 2.255, 18.504], [9.093, 2.084, 22.241], [5.139, 7.331, 21.883], [2.476, 2.076, 20.771], [6.07, 3.755, 16.204], [1.492, 2.292, 16.283], [3.908, 0.872, 15.09], [6.658, 7.028, 11.664], [6.353, 1.298, 15.083], [6.341, -0.001, 13.961], [3.079, 10.1, 16.116], [3.166, 8.598, 14.146], [0.55, 4.426, 15.608]]}, "run_times": ["melt and quench of 2 cells with the learned potential PET-MAD, 64 runs (153 atoms): 3,004 to 7,152 s each on 4 vCPUs (AMD EPYC).", "r²SCAN relaxation, 128 runs (153 atoms): 80 to 699 s each on 16 vCPUs (AMD EPYC, Intel Xeon).", "HSE06 single point, 4 runs (153 atoms): 375 to 753 s each on 16 vCPUs (AMD EPYC, Intel Xeon)."]}